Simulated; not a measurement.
{"formula": "TlBi2InO6", "space_group": "R3", "property": "refractive index and optical absorption", "method": {"name": "r²SCAN by independent particles, moved to HSE06's gap, without excitons, local fields, phonons or spin–orbit coupling", "program": "our DFT code", "known_error": "In our tests on 54 crystals with direct gaps over 1.2 eV, it missed the refractive index measured below the gap by 3% on average, while Abbe numbers were about a quarter too high, and absorption near the edge was often only half the measured."}, "notes": ["If p, d or f levels of Tl and Bi form a band edge, spin–orbit coupling mixes them, which can brighten a weak or forbidden transition, though not one that parity forbids, and can shrink the spread between polarisations.", "The onsets share the error of HSE06's gap. In our tests on 150 semiconductors to which it gave 1 to 4 eV, HSE06 missed the measured gap by 0.3 eV on average, and was up to about 1 eV too narrow in ionic ones.", "Coordinates of k are in the reciprocal axes of the conventional cell.", "The remaining notes are on the crystal's structure and ground state.", "The gap in r²SCAN is typically 20 to 30% too narrow, by our tests."], "caution": "Some of these results are doubtful; see the notes after them.", "structure": {"cell": {"a": 5.945, "c": 14.745}, "sites": [["Tl", "3a", 0, 0, 0], ["Bi", "3a", 0, 0, 0.22], ["Bi", "3a", 0, 0, 0.7241], ["In", "3a", 0, 0, 0.5068], ["O", "9b", 0.0315, 0.613, 0.7839], ["O", "9b", 0.0403, 0.2844, 0.6158]], "relaxed_in": "r²SCAN", "starting_structure": "a calculated one from the Alexandria database"}, "values": {"refractive_index_at_long_wavelengths": 2.33, "electronic_permittivity": 5.43, "refractive_index_at_589_nm": 2.45, "refractive_index_at_589_nm_by_polarisation": {"across c": 2.49, "along c": 2.37}, "birefringence_at_long_wavelengths": 0.087, "birefringence_at_589_nm": 0.114, "abbe_number": 14, "onset_of_direct_absorption_at_1_per_μm_eV": 3.42, "onset_above_band_gap_eV": 0.15, "onset_of_direct_absorption_at_10_per_μm_eV": 3.7, "direct_absorption_at_589_nm_per_μm": 0, "efficiency_of_an_ideal_solar_cell_0.5_μm_thick_by_direct_absorption_percent": 1.5}, "ground_state": {"method": "r²SCAN", "program": "our DFT code", "energy_above_hull_meV_per_atom": 35, "magnetic_order": "none"}, "repeats": [{"of": "an absorption spectrum", "report": ["Optical spectrum by independent particles, in VASP with r²SCAN, on the structure that r²SCAN relaxed in our DFT code, without excitons, local fields, phonons or spin–orbit coupling. It takes from our DFT code what the highest bands add to ε₁. VASP's own direct gap at our DFT code's k-point is 2.62 eV, against 2.63 in our DFT code. VASP's spectrum is moved to the first run's gaps in HSE06, which weren't repeated here.", "It gives: Kane energy of the transition across the least direct gap, 0.13 eV; photon energy at which absorption reaches 1 per μm, 3.43 eV; height of the onset of absorption above the band gap, 0.16 eV; absorption coefficient at 589 nm, 0.00 per μm; spread of the onset of absorption between polarisations, 0.15 eV; refractive index at 589 nm, 2.45; birefringence at 589 nm, 0.113; electronic permittivity by independent particles, 5.44; Abbe number, 14.3; long-wave birefringence by independent particles, 0.087; limiting solar efficiency of a film 500 nm thick, 1.5%."]}], "notes_on_the_results": {"notes": ["Every transition is moved up by 0.79 eV, which makes the least direct gap 3.42 eV, as in HSE06. The band gap in HSE06 is 3.27 eV, and without phonons nothing is absorbed between the two.", "The transition across r²SCAN's least direct gap, at a point near k = (0.11, 0.11, 0.02), is weak: its Kane energy 2|p|²/m is 0.13 eV, as a mean over polarisations (0.18 across c and 0.02 along c). The first transition at that point whose mean Kane energy is 1 eV or more lies 2.13 eV higher.", "Some polarisation reaches 1 per μm at 3.42 eV, and at 3.58 eV all of them do, a spread of 0.16 eV. By axis, it is first reached at 3.42 eV across c and 3.58 eV along c.", "Up to 10 eV, the mean ε₂, smoothed by 0.1 eV, has peaks of 5.9 at 3.9 eV, 7.1 at 5.0 eV, 6.7 at 5.6 eV and 6.9 at 7.3 eV.", "Spin–orbit coupling, which is left out, narrows the least direct gap by 0.12 eV, and may move the onsets by as much."]}, "run_times": {"this_property": ["Our DFT code, HSE06 single point with band energies (10 atoms, 4×4×4 k-mesh, bands at 2 k-points): 19 s on 16 vCPUs (Intel Xeon).", "Our DFT code, r²SCAN single point with independent-particle optics (10 atoms, 5×5×5 k-mesh, 79 bands, k·p interpolation between the k-points): 27 s on 4 vCPUs (Intel Xeon).", "Our DFT code, r²SCAN single point with independent-particle optics (10 atoms, 5×5×5 k-mesh, 1 k-point for the optics, 17 empty bands): 20 s on 4 vCPUs (Intel Xeon).", "Together these used 8.2 vCPU-minutes."]}}